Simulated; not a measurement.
{"formula": "HgIn2NpI6", "space_group": "R3", "property": "electric field gradients and quadrupole couplings", "method": {"name": "r²SCAN+U (U = 1 eV on Np)", "program": "dft", "known_error": "These runs use the DFT code's usual PAW data, as the ground state did."}, "notes": ["The gradients are for atoms at rest. Vzz is the tensor's principal value of largest size. A coupling is the size of eQVzz/h, for the isotope's tabulated quadrupole moment Q (Stone, IAEA, INDC(NDS)-0833, 2021). A site's number counts its element's sites in the structure's order.", "Spin–orbit coupling is left out, which can move the gradients at and beside Hg, In, Np and I. In our tests it moved some heavy elements' by next to nothing, and Bi's in Bi₂Se₃ by over half.", "We haven't compared a gradient at Hg with measurement, so the known error doesn't cover it.", "The gradients are those of the magnetic state, whose order, uneven filling of the orbitals or slight distortion can give a site a gradient or an asymmetry that the structure's symmetry forbids. Where it makes a site's atoms differ, the largest is given. An NQR line leaves out the hyperfine field of that order, which would split it.", "The remaining notes are on the crystal's structure and ground state.", "The ground state's moments on neptunium are the spins alone, without the orbital moments that spin–orbit coupling brings. The real moments on neptunium, and their order, may be quite different, or they may vanish.", "r²SCAN+U can choose the wrong magnetic order, or give one to a crystal that really has none."], "caution": "Some of these results are doubtful; see the notes after them.", "values": {"sites": {"Hg": {"Vzz_1e21_V_per_m2": -0.48, "asymmetry": 0.0, "Vzz_axis": "along c (towards a neighbouring In)", "isotope": "201Hg", "quadrupole_coupling_size_MHz": 4.51, "highest_NQR_line_MHz": 2.25}, "In1": {"Vzz_1e21_V_per_m2": -0.35, "asymmetry": 0.01, "isotope": "115In", "quadrupole_coupling_size_MHz": 6.6, "highest_NQR_line_MHz": 1.1}, "In2": {"Vzz_1e21_V_per_m2": -2.81, "asymmetry": 0.01, "isotope": "115In", "quadrupole_coupling_size_MHz": 52.5, "highest_NQR_line_MHz": 8.74}, "Np": {"Vzz_1e21_V_per_m2": null}, "I1": {"Vzz_1e21_V_per_m2": -18.2, "asymmetry": 0.93, "isotope": "127I", "quadrupole_coupling_size_MHz": 302, "highest_NQR_line_MHz": 80.8}, "I2": {"Vzz_1e21_V_per_m2": -19.0, "asymmetry": 0.23, "isotope": "127I", "quadrupole_coupling_size_MHz": 317, "highest_NQR_line_MHz": 94.0}}}, "structure": {"cell": {"a": 8.383, "c": 24.112}, "sites": [["Hg", "3a", 0, 0, 0], ["In", "3a", 0, 0, 0.1452], ["In", "3a", 0, 0, 0.67], ["Np", "3a", 0, 0, 0.4961], ["I", "9b", 0.0416, 0.3137, 0.4258], ["I", "9b", 0.0699, 0.7173, 0.2365]], "relaxed_in": "r²SCAN+U (U = 1 eV on Np)", "starting_structure": "a calculated one from the Alexandria database"}, "ground_state": {"method": "r²SCAN+U", "program": "dft", "energy_above_hull_meV_per_atom": 144, "magnetic_order": "antiferromagnetic"}, "notes_on_the_results": {"notes": ["In 10²¹ V/m², Vzz comes out as +1.54 (asymmetry 0.02) at Np. That isn't given as a value, since the f shell may be partly filled, and this calculation can't be relied on for which of its orbitals are filled.", "Where the asymmetry is near 1, Vzz's sign and axis say little.", "The remaining notes are on the crystal's structure and ground state.", "The crystal's relaxation moved far from the starting structure.", "The spins lie 8.4 Å or more apart and hardly couple, so they would be paramagnetic at all but the lowest temperatures.", "The electrons with a U may settle in several states, and this is the lowest that a search found in this cell.", "The ground state's band edges weren't searched for again with spin–orbit coupling, so its gap with that may be too wide."]}, "run_times": {"this_property": ["r²SCAN+U single point with electric field gradients (20 atoms, 54 k-points, spin-polarised): 6.6 min on 16 vCPUs (Intel Xeon)."]}}